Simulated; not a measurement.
{"formula": "AgAu5Si", "space_group": "P4/mmm", "property": "orbital make-up of the electronic states", "method": {"name": "r²SCAN, with Löwdin's projections of the states", "program": "our DFT code", "known_error": "In our tests on 61 crystals, our DFT code and VASP agreed within 0.05 eV on a centre and 1 point on a share nine times in ten, but another choice of orbitals often changes a share by 10 to 60% of itself, and typically moves a centre by 0.1 eV, or by 0.3 for an early metal's d and 0.7 for a metal's p."}, "notes": ["Our DFT code projects the states on free atoms' orbitals, made orthogonal by Löwdin's method, and our own script averages over energy, so counts and shares are approximate.", "A shell's centre is the mean energy of the middle 80% of its filled states, over all its element's atoms, and its marks are the means around their 10% and 90% points. Its count includes its share of the bonds, so a formally empty shell has one too.", "Energies are from the Fermi level, and states are counted down to −12 eV, or −17 for Si 3p. A shell may have gaps between its marks, so its centre is a mean and needn't be a level. Weight in a distant band can pull a mark far out, and the centre too.", "Densities of states are of both spins, and are converged to about 5%, except beside narrow peaks and in dips. Those at the Fermi level are averaged over about 0.1 eV, so beside a steep edge they take in its tail.", "These states are calculated without spin–orbit coupling, which would split Au 5d."], "caution": "Some of these results are doubtful; see the notes after them.", "structure": {"cell": {"a": 4.179, "c": 7.059}, "sites": [["Ag", "1a", 0, 0, 0], ["Au", "1c", 0.5, 0.5, 0], ["Au", "4i", 0, 0.5, 0.2924], ["Si", "1b", 0, 0, 0.5]], "relaxed_in": "r²SCAN", "starting_structure": "a calculated one from the Alexandria database"}, "values": {"filled_shells": {"Ag 4d": {"electrons_per_atom": 9.9, "centre_eV": -4.64, "lower_mark_eV": -6.3, "upper_mark_eV": -3.1}, "Au 5d": {"electrons_per_atom": 9.7, "centre_eV": -4.69, "lower_mark_eV": -6.6, "upper_mark_eV": -2.7}, "Si 3p": {"electrons_per_atom": 3.1, "centre_eV": -4.91, "lower_mark_eV": -7.7, "upper_mark_eV": -0.7}}, "states_at_the_fermi_level_per_eV_per_atom": 0.31, "mean_states_per_eV_per_atom_in_ranges_from_the_fermi_level": {"−1.5 to 0 eV": 0.32, "−0.3 to 0 eV": 0.33, "0 to 0.3 eV": 0.3, "0 to 1.5 eV": 0.28}, "shares_at_the_fermi_level_percent": {"Au 5d": 22, "Si 3p": 21, "Ag 4d": 3, "the rest": 54}, "states_at_the_fermi_level_per_eV_per_atom_of_its_element": {"Ag 4d": 0.056, "Au 5d": 0.097, "Si 3p": 0.44}}, "ground_state": {"method": "r²SCAN", "program": "our DFT code", "energy_above_hull_meV_per_atom": 25, "magnetic_order": "none"}, "notes_on_the_results": {"notes": ["Within 1.5 eV of the Fermi level the density of states, per eV and atom and averaged over about 0.1 eV, is highest (0.41) at −1.40 eV. Within 1.5 eV of the Fermi level it is lowest (0.25) at the upper end of that range.", "The rest of the states lies in shells that aren't named, such as most elements' outer s, or in no orbital, as between the atoms. At the Fermi level it is so large that the named shells are a poor description. Most metals' empty p shells aren't projected on, so their neighbours' counts and shares take in part of that weight.", "The remaining notes are on the crystal's structure and ground state.", "Another structure of this formula, one from OQMD in space group P4/mmm too but with its atoms arranged differently, lies 19 meV per atom below the crystal."]}, "run_times": {"this_property": ["Our DFT code, r²SCAN single point with density of states (7 atoms, 405 k-points, 2,560-point k-mesh for the density of states): 31 s on 4 vCPUs (AMD EPYC)."]}}